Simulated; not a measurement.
{"formula": "Y4SiS3", "space_group": "I4/mmm", "property": "orbital make-up of the electronic states", "method": {"name": "r²SCAN, with Löwdin's projections of the states", "program": "our DFT code", "known_error": "In our tests on 61 crystals, our DFT code and VASP agreed within 0.05 eV on a centre and 1 point on a share nine times in ten, but another choice of orbitals often changes a share by 10 to 60% of itself, and typically moves a centre by 0.1 eV, or by 0.3 for an early metal's d and 0.7 for a metal's p."}, "notes": ["Our DFT code projects the states on free atoms' orbitals, made orthogonal by Löwdin's method, and our own script averages over energy, so counts and shares are approximate.", "A shell's centre is the mean energy of the middle 80% of its filled states, over all its element's atoms, and its marks are the means around their 10% and 90% points. Its count includes its share of the bonds, so a formally empty shell has one too.", "Energies are from the Fermi level, and states are counted down to −17 eV. A shell may have gaps between its marks, so its centre is a mean and needn't be a level. Weight in a distant band can pull a mark far out, and the centre too.", "Densities of states are of both spins, and are converged to about 5%, except beside narrow peaks and in dips. Those at the Fermi level are averaged over about 0.1 eV, so beside a steep edge they take in its tail.", "The rest of the states lies in shells that aren't named, such as most elements' outer s, or in no orbital, as between the atoms. Most metals' empty p shells aren't projected on, so their neighbours' counts and shares take in part of that weight.", "The d shell of Y is wide enough to take in part of the neighbours' states, so its weight in the filled states and at the Fermi level can be too high."], "values": {"filled_shells": {"Y 4d": {"electrons_per_atom": 2.1, "centre_eV": null, "lower_mark_eV": null, "upper_mark_eV": -0.5}, "Si 3p": {"electrons_per_atom": 3.2, "centre_eV": -2.2, "lower_mark_eV": -3.5, "upper_mark_eV": -1.4}, "S 3p": {"electrons_per_atom": 4.7, "centre_eV": -5.2, "lower_mark_eV": -6.1, "upper_mark_eV": -4.3}}, "states_at_the_fermi_level_per_eV_per_atom": 0.31, "mean_states_per_eV_per_atom_in_ranges_from_the_fermi_level": {"−1.5 to 0 eV": 0.18, "−0.3 to 0 eV": 0.29, "0 to 0.3 eV": 0.34, "0 to 1.5 eV": 0.5}, "shares_at_the_fermi_level_percent": {"Y 4d": 80, "S 3p": 7, "Si 3p": 6, "the rest": 7}, "states_at_the_fermi_level_per_eV_per_atom_of_its_element": {"Y 4d": 0.5, "Si 3p": 0.16, "S 3p": 0.059}}, "structure": {"cell": {"a": 5.614, "c": 11.264}, "sites": [["Y", "4c", 0, 0.5, 0], ["Y", "4e", 0, 0, 0.247], ["Si", "2a", 0, 0, 0], ["S", "2b", 0, 0, 0.5], ["S", "4d", 0, 0.5, 0.25]], "relaxed_in": "r²SCAN", "starting_structure": "a calculated one from the Materials Project"}, "ground_state": {"method": "r²SCAN", "program": "our DFT code", "energy_above_hull_meV_per_atom": 0, "magnetic_order": "none"}, "notes_on_the_results": {"notes": ["Part of Y 4d lies far down, among the s bands, which pull its lower mark down to −10.0 eV, and can pull its centre too, which comes out at −3.74 eV, so neither is given as a value.", "Within 1.5 eV of the Fermi level the density of states, per eV and atom and averaged over about 0.1 eV, is highest (0.72) at the upper end of that range. Within 1.5 eV of the Fermi level it is lowest (0.092) at −1.30 eV."]}, "run_times": {"this_property": ["Our DFT code, r²SCAN single point with density of states (8 atoms, 7×7×7 k-mesh, 13×13×13 k-mesh for the density of states): 10 s on 16 vCPUs (AMD EPYC)."]}}